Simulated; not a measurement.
{"material": "amorphous SiO₂/largely crystalline HfO₂ with an oxide layer of 50% In and 50% Ti", "family": "dipole layers between amorphous silica and largely crystalline hafnia", "design": {"dopant": "In", "codopant": "Ti", "share": 50}, "added_cations_1e14_per_cm2": {"In": 3.63, "Ti": 3.63}, "method": "Learned potentials made this structure. NEP89 quenched the two films, and PET-MAD relaxed them, and then, with every mass set to 25 u, melted the middle of the stack at 5000 K, held it at 3200 K for 4.5 ps, cooled it to 1400 K in 9 ps and then to 100 K, and relaxed it. r²SCAN at 500 eV (PAW, Γ point, dipole correction) then relaxed it for up to 12 steps, towards 0.12 eV/Å. Atoms tagged 0 stayed where the potentials put them, and those tagged 2 moved as one body. The undoped stacks' and crystalline oxides' values were calculated beforehand in the DFT code, with the same PAW files. A threshold shift is the vacuum step of a blank, which is the same stack with a layer of HfO₂, less this stack's.", "check_against_measurements": "This method missed its check: for six elements, differences between mean shifts were 0.32 V off, where 0.25 was allowed and predicting no change gives 0.44. That supports a large change's direction, and not its size. The other quantities are unchecked. No measured shift was compared for In. Measured with Ti alone, in other stacks: about +0.25 V for 1 nm of its oxide (Maeng et al., Applied Physics Letters 96, 082905, 2010).", "limits": "There is no silicon channel, gate metal or fixed charge, and the layer was put at the interface by hand. The potentials have no explicit long-range electrostatics. PET-MAD's energies favour large dipoles more than r²SCAN's do, so it probably exaggerates differences between layers. The slab's free faces can set its gap. The melt's height is fixed by an assumed volume for each oxide, which the added thickness mostly repeats.", "note": "This is one small glass. Its step scatters from glass to glass by 0.6 to 1.2 V, depending on the layer, so only the mean of many is a prediction. A state's shares are as the DFT code divides it among the atoms, and another division would give other shares.", "zero_of_the_shifts": "The blank only adds HfO₂ to HfO₂, which should shift nothing, yet its vacuum step lies 0.26 ± 0.05 V from that of the stack with no layer, for an unknown cause. So the zero of these shifts is unsure by about that much, and those from the blank were mostly more negative than the measured ones. This layer's mean shift is negative from the blank and positive from the stack with no layer, so the calculation doesn't show which way it moves a threshold.", "threshold_shift_of_all_cells_V": {"mean": -0.048, "standard_error": 0.059, "cells": 126, "mean_from_the_stack_with_no_layer": 0.223}, "r2SCAN": {"vacuum_step_hafnia_less_silica_eV": -1.849, "slab_gap_eV": 3.593, "highest_filled_state_shares": {"O": 0.95, "Si": 0.03, "Hf": 0.0, "Ti": 0.01, "In": 0.02}, "lowest_empty_state_shares": {"O": 0.35, "Si": 0.02, "Hf": 0.0, "Ti": 0.46, "In": 0.16}, "threshold_shift_V": 0.833, "largest_force_left_eV_per_angstrom": 0.095, "dopants": {"In": {"effective_coordination_number": 4.08, "oxygen_bond_angstrom": 2.071, "share_of_its_oxygens_on_Si": 0.75, "share_of_its_oxygens_on_Hf": 0.31}, "Ti": {"effective_coordination_number": 4.04, "oxygen_bond_angstrom": 1.829, "share_of_its_oxygens_on_Si": 0.65, "share_of_its_oxygens_on_Hf": 0.24}}, "Si_O_Si_bridges": 35, "oxygens_on_one_Si": 26, "O_O_bonds": 0}, "structure_from_the_learned_potentials": {"cell_angstrom": [10.5, 10.5, 29.0], "elements": "O Si O O O Si Si Si Si O O Si O O O O Si O O O O O O Si O Si O O O O O Si O O O O Si O O Si O O Si O Si Si O O O Si Si Si Si O Si Si O Si O O O Si Si O O O O O O O O O O Hf O O O Hf Hf Hf O O O Hf O O O O Hf Hf Hf Hf O Hf Hf O O O O O Hf Hf O O O Hf Hf Hf O O O O O O O Hf O O O O O O O Hf O O Hf Hf Hf O O Hf O O O O Hf O O O O O O Hf O O O Ti O O O O O In Ti O O O Ti O Ti In In O O In", "tags": "1001110111111100000110001101011101111010101110000101000111010000011100012222111221212111111121221122212122212222111211122112121221112211221122121111111111111111111111", "positions_angstrom": [[2.496, 0.914, 14.861], [4.524, 10.298, 5.849], [1.972, 4.996, 6.395], [3.189, 10.389, 9.829], [1.733, 3.659, 10.574], [2.073, 2.583, 19.214], [3.104, 3.962, 6.966], [10.304, 6.079, 12.115], [6.19, 10.453, 15.719], [1.036, 8.798, 9.998], [6.35, 3.175, 12.452], [2.279, 9.444, 10.824], [4.2, 6.665, 15.817], [4.247, 3.018, 10.5], [4.598, 0.019, 7.487], [3.506, 0.895, 5.186], [0.924, 6.164, 6.861], [7.426, 4.479, 6.242], [9.435, 8.549, 8.559], [8.419, 0.389, 12.845], [1.79, 10.357, 12.016], [1.912, 10.171, 6.791], [0.801, 6.593, 8.43], [9.848, 1.529, 6.194], [2.295, 8.548, 16.446], [7.307, 9.698, 13.171], [3.828, 8.836, 5.625], [7.481, 2.641, 9.859], [4.62, 3.964, 6.298], [1.285, 2.617, 13.111], [10.069, 4.454, 11.938], [0.037, 7.66, 9.427], [3.237, 8.404, 8.144], [2.173, 3.434, 15.422], [1.596, 6.142, 15.883], [10.149, 1.972, 11.397], [8.423, 7.084, 14.588], [7.57, 10.186, 7.443], [4.639, 6.179, 13.218], [2.565, 8.672, 6.67], [3.285, 8.274, 11.316], [9.697, 3.078, 6.6], [2.514, 2.392, 14.237], [8.997, 7.453, 16.073], [2.717, 7.265, 15.495], [2.15, 1.126, 6.069], [9.974, 0.565, 7.507], [9.91, 5.659, 6.477], [6.497, 2.114, 6.83], [3.209, 4.222, 10.046], [7.138, 0.727, 6.259], [6.652, 9.959, 10.429], [8.919, 4.444, 6.948], [8.658, 4.427, 8.567], [4.135, 9.626, 8.772], [7.351, 4.172, 9.458], [5.575, 9.252, 9.462], [0.641, 3.253, 11.706], [6.092, 4.233, 8.445], [7.948, 8.503, 13.987], [2.488, 2.455, 6.965], [8.942, 10.105, 8.325], [6.124, 3.7, 6.901], [1.508, 7.546, 6.187], [8.492, 1.073, 5.414], [7.215, 5.272, 10.62], [5.993, 0.777, 11.163], [9.906, 6.887, 10.729], [3.309, 4.565, 8.431], [6.03, 0.002, 5.313], [0.724, 1.404, 5.337], [3.719, 5.488, 10.901], [3.667, 2.745, 21.996], [5.417, 3.862, 22.277], [0.17, 5.272, 21.795], [5.41, 5.233, 23.746], [1.394, 6.186, 12.31], [7.366, 0.275, 19.666], [7.01, 5.473, 19.606], [7.17, 1.279, 23.387], [7.168, 0.022, 21.805], [8.989, 4.282, 20.151], [1.916, 10.483, 23.759], [5.721, 2.72, 17.951], [7.164, 7.996, 21.988], [5.374, 9.425, 20.148], [0.224, 7.386, 18.311], [10.464, 10.499, 14.78], [2.026, 8.149, 18.547], [3.889, 0.476, 19.82], [10.475, 5.776, 19.663], [9.527, 0.625, 16.275], [3.655, 5.273, 21.795], [9.074, 3.016, 18.389], [8.921, 3.861, 22.28], [8.914, 5.236, 23.747], [9.05, 1.537, 19.896], [10.135, 9.979, 17.861], [8.922, 10.483, 23.757], [5.418, 10.484, 23.76], [5.415, 9.114, 22.287], [3.648, 5.519, 19.631], [3.664, 0.021, 21.803], [1.736, 9.356, 20.1], [0.17, 2.746, 21.998], [3.661, 6.524, 23.381], [1.918, 3.863, 22.284], [0.158, 0.322, 19.757], [0.169, 0.024, 21.799], [0.163, 7.998, 21.991], [5.421, 2.426, 23.806], [1.91, 7.676, 23.81], [8.621, 6.732, 19.39], [5.277, 4.134, 19.825], [7.473, 1.601, 18.037], [3.668, 1.276, 23.387], [6.486, 6.654, 17.592], [7.209, 9.233, 18.343], [7.333, 4.073, 18.191], [1.92, 2.426, 23.814], [5.415, 7.674, 23.809], [9.507, 2.549, 16.468], [3.618, 9.75, 18.262], [7.162, 6.526, 23.376], [0.692, 2.128, 18.464], [7.16, 5.272, 21.791], [5.376, 8.248, 18.421], [8.915, 9.114, 22.283], [0.169, 1.275, 23.387], [0.02, 4.644, 17.991], [1.88, 6.556, 19.959], [8.902, 8.149, 17.912], [7.171, 2.747, 21.993], [8.911, 7.676, 23.808], [5.448, 6.719, 19.935], [2.018, 3.936, 20.133], [1.913, 9.114, 22.284], [3.663, 7.997, 21.997], [5.622, 1.436, 19.7], [2.02, 1.338, 20.301], [1.914, 5.234, 23.757], [8.918, 2.426, 23.814], [9.034, 9.464, 20.165], [0.163, 6.528, 23.38], [5.33, 9.188, 16.319], [5.332, 1.202, 16.389], [3.49, 2.146, 18.488], [4.96, 2.162, 11.914], [7.168, 6.063, 14.796], [5.375, 4.152, 16.522], [8.152, 10.387, 9.818], [3.681, 7.102, 18.313], [3.848, 2.515, 13.315], [8.033, 2.006, 11.607], [1.528, 4.56, 16.719], [2.809, 4.623, 17.909], [7.76, 10.394, 15.97], [6.092, 10.398, 14.05], [3.11, 6.858, 12.432], [6.889, 9.027, 11.743], [5.776, 5.814, 16.034], [3.458, 10.326, 16.204], [0.147, 0.493, 12.891], [2.678, 7.785, 13.989], [9.456, 6.516, 13.438], [5.712, 5.226, 11.887]]}, "structure_after_r2SCAN": {"cell_angstrom": [10.5, 10.5, 29.0], "elements": "O Si O O O Si Si Si Si O O Si O O O O Si O O O O O O Si O Si O O O O O Si O O O O Si O O Si O O Si O Si Si O O O Si Si Si Si O Si Si O Si O O O Si Si O O O O O O O O O O Hf O O O Hf Hf Hf O O O Hf O O O O Hf Hf Hf Hf O Hf Hf O O O O O Hf Hf O O O Hf Hf Hf O O O O O O O Hf O O O O O O O Hf O O Hf Hf Hf O O Hf O O O O Hf O O O O O O Hf O O O Ti O O O O O In Ti O O O Ti O Ti In In O O In", "tags": "1001110111111100000110001101011101111010101110000101000111010000011100012222111221212111111121221122212122212222111211122112121221112211221122121111111111111111111111", "positions_angstrom": [[2.676, 1.047, 14.882], [4.524, 10.298, 5.849], [1.972, 4.996, 6.395], [3.208, 10.411, 9.821], [1.819, 3.66, 10.556], [2.452, 2.755, 19.076], [3.104, 3.962, 6.966], [10.468, 6.088, 12.094], [6.474, 10.538, 15.61], [1.051, 8.841, 9.956], [6.425, 3.102, 12.359], [2.325, 9.412, 10.787], [4.46, 6.806, 15.715], [4.307, 2.92, 10.363], [4.598, 0.019, 7.487], [3.506, 0.895, 5.186], [0.924, 6.164, 6.861], [7.426, 4.479, 6.242], [9.435, 8.549, 8.559], [8.554, 0.338, 12.714], [1.888, 10.259, 12.042], [1.912, 10.171, 6.791], [0.801, 6.593, 8.43], [9.848, 1.529, 6.194], [2.611, 8.693, 16.343], [7.448, 9.664, 13.089], [3.828, 8.836, 5.625], [7.462, 2.587, 9.774], [4.62, 3.964, 6.298], [1.354, 2.608, 13.067], [10.174, 4.477, 11.93], [0.061, 7.679, 9.416], [3.237, 8.404, 8.144], [2.397, 3.622, 15.246], [1.857, 6.301, 15.822], [10.237, 1.993, 11.306], [8.661, 7.129, 14.562], [7.57, 10.186, 7.443], [4.805, 6.238, 13.192], [2.565, 8.672, 6.67], [3.355, 8.218, 11.16], [9.697, 3.078, 6.6], [2.632, 2.469, 14.148], [9.253, 7.548, 16.02], [2.984, 7.4, 15.389], [2.15, 1.126, 6.069], [9.974, 0.565, 7.507], [9.91, 5.659, 6.477], [6.497, 2.114, 6.83], [3.297, 4.179, 10.024], [7.138, 0.727, 6.259], [6.674, 9.895, 10.397], [8.919, 4.444, 6.948], [8.658, 4.427, 8.567], [4.135, 9.626, 8.772], [7.358, 4.141, 9.439], [5.584, 9.211, 9.436], [0.718, 3.264, 11.67], [6.092, 4.233, 8.445], [8.106, 8.503, 13.93], [2.488, 2.455, 6.965], [8.942, 10.105, 8.325], [6.124, 3.7, 6.901], [1.508, 7.546, 6.187], [8.492, 1.073, 5.414], [7.311, 5.217, 10.624], [6.032, 0.705, 11.132], [10.002, 6.91, 10.748], [3.309, 4.565, 8.431], [6.03, 0.002, 5.313], [0.724, 1.404, 5.337], [3.876, 5.385, 10.923], [4.04, 2.906, 21.865], [5.79, 4.023, 22.146], [0.544, 5.433, 21.664], [5.784, 5.394, 23.615], [1.563, 6.162, 12.26], [7.738, 0.419, 19.533], [7.35, 5.621, 19.472], [7.543, 1.44, 23.256], [7.541, 0.184, 21.674], [9.346, 4.442, 20.029], [2.289, 10.644, 23.628], [6.082, 2.834, 17.813], [7.538, 8.157, 21.857], [5.735, 9.594, 20.024], [0.58, 7.526, 18.202], [10.66, 10.613, 14.71], [2.377, 8.29, 18.443], [4.257, 0.64, 19.699], [10.824, 5.932, 19.546], [9.773, 0.799, 16.197], [4.029, 5.434, 21.664], [9.43, 3.18, 18.265], [9.294, 4.022, 22.149], [9.287, 5.397, 23.616], [9.412, 1.692, 19.772], [10.485, 10.153, 17.746], [9.296, 10.644, 23.626], [5.791, 10.645, 23.629], [5.788, 9.275, 22.156], [3.997, 5.667, 19.506], [4.037, 0.182, 21.672], [2.098, 9.522, 19.98], [0.543, 2.907, 21.867], [4.034, 6.685, 23.25], [2.291, 4.024, 22.153], [0.537, 0.499, 19.629], [0.542, 0.185, 21.668], [0.537, 8.159, 21.86], [5.794, 2.587, 23.675], [2.283, 7.837, 23.679], [8.961, 6.886, 19.273], [5.63, 4.291, 19.711], [7.864, 1.7, 17.874], [4.042, 1.438, 23.256], [6.754, 6.731, 17.504], [7.561, 9.359, 18.223], [7.67, 4.19, 18.071], [2.293, 2.587, 23.683], [5.788, 7.835, 23.678], [9.865, 2.728, 16.355], [3.951, 9.903, 18.163], [7.536, 6.688, 23.245], [1.064, 2.292, 18.35], [7.533, 5.433, 21.66], [5.725, 8.386, 18.316], [9.289, 9.275, 22.152], [0.543, 1.436, 23.256], [0.334, 4.805, 17.89], [2.237, 6.711, 19.849], [9.282, 8.316, 17.833], [7.545, 2.908, 21.862], [9.284, 7.837, 23.676], [5.806, 6.877, 19.85], [2.388, 4.096, 20.014], [2.286, 9.275, 22.153], [4.036, 8.158, 21.866], [6.008, 1.59, 19.566], [2.402, 1.517, 20.178], [2.287, 5.395, 23.626], [9.292, 2.588, 23.682], [9.41, 9.614, 20.03], [0.536, 6.689, 23.249], [5.639, 9.283, 16.256], [5.652, 1.311, 16.272], [3.873, 2.306, 18.366], [5.02, 2.119, 11.798], [7.432, 6.079, 14.753], [5.638, 4.254, 16.438], [8.171, 10.384, 9.811], [4.034, 7.246, 18.205], [3.92, 2.578, 13.169], [8.114, 1.943, 11.481], [1.805, 4.697, 16.602], [3.107, 4.751, 17.782], [8.044, 10.511, 15.806], [6.267, 10.416, 13.964], [3.27, 6.859, 12.36], [6.964, 8.962, 11.698], [6.022, 5.92, 15.964], [3.771, 10.467, 16.122], [0.238, 0.508, 12.793], [2.876, 7.866, 13.868], [9.711, 6.565, 13.449], [5.842, 5.167, 11.928]]}, "run_times": ["melt and quench of 2 cells with the learned potential PET-MAD, 64 runs (166 atoms): 2,006 to 6,057 s each on 4 vCPUs (AMD EPYC, Intel Xeon).", "r²SCAN relaxation, 127 runs (166 atoms): 87 to 971 s each on 16 vCPUs (AMD EPYC, Intel Xeon).", "HSE06 single point, 4 runs (166 atoms): 554 to 1,938 s each on 16 vCPUs (AMD EPYC, Intel Xeon)."]}